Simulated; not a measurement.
{"material": "amorphous SiO₂/largely crystalline HfO₂ with an oxide layer of 75% Ba and 25% Yb", "family": "dipole layers between amorphous silica and largely crystalline hafnia", "design": {"dopant": "Yb", "codopant": "Ba", "share": 75}, "added_cations_1e14_per_cm2": {"Ba": 5.44, "Yb": 1.81}, "method": "Learned potentials made this structure. NEP89 quenched the two films, and PET-MAD relaxed them, and then, with every mass set to 25 u, melted the middle of the stack at 5000 K, held it at 3200 K for 4.5 ps, cooled it to 1400 K in 9 ps and then to 100 K, and relaxed it. r²SCAN in VASP at 420 eV (PAW, Γ point, dipole correction) then relaxed it for up to 12 steps, towards 0.12 eV/Å. Atoms tagged 0 stayed where the potentials put them, and those tagged 2 moved as one body. A threshold shift is the vacuum step of a blank, which is the same stack with a layer of HfO₂, less this stack's. The learned potential is poor for open 4f shells, so it melted Lu in place of Yb, and only the DFT relaxation tells the two apart. There Yb is trivalent, with its 4f electrons held in the core, so their levels are left out of the gap. Our DFT code has no PAW file of Eu, Gd or Yb with 4f in the core, so VASP calculated these cells. The undoped ones are our DFT code's.", "check_against_measurements": "This method missed its check: for six elements, differences between mean shifts were 0.32 V off, where 0.25 was allowed and predicting no change gives 0.44. That supports a large change's direction, and not its size. The other quantities are unchecked. No measured shift was compared for Ba. No measured shift was compared for Yb.", "limits": "There is no silicon channel, gate metal or fixed charge, and the layer was put at the interface by hand. The potentials have no explicit long-range electrostatics. PET-MAD's energies favour large dipoles more than r²SCAN's do, so it probably exaggerates differences between layers. The slab's free faces can set its gap. The melt's height is fixed by an assumed volume for each oxide, which the added thickness mostly repeats.", "note": "This is one small glass. Its step scatters from glass to glass by 0.6 to 1.2 V, depending on the layer, so only the mean of many is a prediction. A state's shares are of its weight inside VASP's PAW spheres, and another division would give other shares.", "zero_of_the_shifts": "The blank only adds HfO₂ to HfO₂, which should shift nothing, yet its vacuum step lies 0.26 ± 0.05 V from that of the stack with no layer, for an unknown cause. So the zero of these shifts is unsure by about that much, and those from the blank were mostly more negative than the measured ones.", "threshold_shift_of_all_cells_V": {"mean": -1.179, "standard_error": 0.086, "cells": 127, "mean_from_the_stack_with_no_layer": -0.911}, "r2SCAN": {"vacuum_step_hafnia_less_silica_eV": 0.554, "slab_gap_eV": 3.55, "highest_filled_state_shares": {"Si": 0.0, "O": 0.92, "Hf": 0.04, "Ba": 0.0, "Yb": 0.03}, "lowest_empty_state_shares": {"Si": 0.4, "O": 0.58, "Hf": 0.0, "Ba": 0.02, "Yb": 0.0}, "threshold_shift_V": -2.42, "largest_force_left_eV_per_angstrom": 0.176, "dopants": {"Ba": {"effective_coordination_number": 4.98, "oxygen_bond_angstrom": 2.667, "share_of_its_oxygens_on_Si": 0.77, "share_of_its_oxygens_on_Hf": 0.38}, "Yb": {"effective_coordination_number": 4.85, "oxygen_bond_angstrom": 2.196, "share_of_its_oxygens_on_Si": 0.55, "share_of_its_oxygens_on_Hf": 0.73}}, "Si_O_Si_bridges": 39, "oxygens_on_one_Si": 18, "O_O_bonds": 0}, "structure_from_the_learned_potentials": {"cell_angstrom": [10.5, 10.5, 30.0], "elements": "Si O O O O Si O Si O O O O O O O O Si O O O O Si Si O Si Si Si Si O O O O O O O O O Si O O O Si Si O O O Si O Si Si Si Si O O Si O O O O O O O Si Si O O Si Si O Si O O O O O O O Hf O O O O O O Hf Hf Hf Hf Hf Hf Hf O O Hf Hf Hf Hf Hf Hf Hf Hf Hf Hf O O O O O Hf O O O Hf O O Hf O O O O O O O O O O O O O Hf O O Hf O O O O O Hf O O O O O O O O Ba Ba Ba O Yb Ba Ba O O O Ba Yb O O", "tags": "00000110011001011111111110001000100000011011111001110100100101001111111022111212111212111222212111111221221221112122111222122212221122221112211211111111111111111", "positions_angstrom": [[9.438, 1.567, 7.576], [3.667, 6.087, 7.735], [10.252, 8.343, 5.956], [7.912, 2.169, 7.729], [0.241, 3.894, 8.857], [3.263, 2.004, 11.794], [7.047, 9.064, 15.778], [0.986, 3.529, 7.484], [6.335, 0.138, 7.49], [6.416, 4.461, 10.133], [6.516, 1.009, 14.747], [3.45, 8.221, 9.259], [4.907, 9.695, 5.599], [3.396, 3.953, 15.41], [9.073, 8.654, 8.455], [5.325, 4.255, 13.658], [3.661, 4.376, 13.872], [7.131, 2.536, 11.734], [0.569, 5.537, 11.066], [2.71, 1.359, 16.421], [3.632, 0.536, 12.17], [6.358, 6.04, 10.551], [6.027, 2.961, 10.602], [1.53, 9.537, 15.685], [10.091, 4.949, 9.989], [6.342, 1.71, 7.846], [2.511, 9.424, 8.669], [1.383, 8.343, 6.159], [9.13, 10.455, 13.609], [2.467, 2.821, 7.606], [5.47, 8.047, 7.539], [5.261, 2.635, 7.03], [4.48, 2.873, 11.015], [9.355, 0.16, 6.795], [1.267, 4.969, 6.81], [10.402, 2.577, 6.72], [9.43, 6.233, 9.196], [3.481, 10.419, 6.01], [10.253, 1.352, 8.97], [1.728, 10.247, 9.78], [4.936, 6.427, 9.875], [2.72, 5.62, 6.489], [6.069, 9.939, 14.755], [8.995, 4.017, 10.794], [6.115, 1.821, 9.447], [6.298, 6.214, 12.145], [7.112, 4.023, 17.387], [7.583, 8.795, 6.21], [6.082, 9.27, 6.675], [6.522, 5.347, 13.563], [1.386, 0.655, 15.707], [8.821, 7.633, 9.707], [2.229, 6.995, 5.725], [0.027, 0.697, 11.558], [9.071, 9.065, 6.866], [2.196, 9.582, 5.44], [1.975, 2.166, 10.688], [1.453, 8.596, 7.765], [3.56, 4.339, 5.822], [7.228, 7.166, 9.81], [3.37, 10.364, 7.651], [9.111, 8.346, 11.082], [4.518, 7.212, 8.548], [3.714, 2.834, 6.509], [7.944, 4.592, 13.219], [2.999, 3.127, 12.97], [10.187, 1.045, 13.152], [8.458, 3.44, 12.208], [5.237, 6.694, 17.13], [0.843, 1.05, 10.213], [6.75, 6.343, 14.775], [3.457, 1.497, 5.579], [0.231, 9.791, 22.533], [3.735, 2.017, 22.742], [9.088, 7.046, 16.085], [2.413, 6.383, 16.542], [5.736, 0.309, 20.205], [7.234, 0.545, 24.122], [5.301, 3.276, 20.903], [7.23, 9.791, 22.535], [3.695, 3.45, 18.588], [6.972, 3.239, 18.882], [2.162, 3.216, 20.981], [5.482, 6.952, 24.553], [7.477, 4.643, 20.306], [3.733, 0.544, 24.121], [3.879, 5.168, 17.091], [7.297, 9.479, 20.261], [0.254, 6.992, 20.34], [1.982, 8.382, 23.018], [8.983, 3.136, 23.038], [8.981, 4.51, 24.507], [1.984, 1.695, 24.557], [7.261, 7.229, 16.649], [5.483, 8.382, 23.018], [0.068, 10.217, 20.216], [1.71, 1.751, 18.354], [5.198, 2.006, 19.232], [5.222, 7.229, 19.125], [3.599, 4.568, 20.418], [3.716, 9.775, 20.366], [7.232, 5.802, 24.132], [3.732, 5.802, 24.132], [5.371, 8.45, 20.871], [8.982, 6.951, 24.553], [5.481, 9.756, 24.485], [5.698, 1.303, 17.496], [1.98, 4.51, 24.506], [5.483, 3.134, 23.038], [3.783, 8.676, 18.738], [5.772, 5.75, 20.378], [0.437, 1.63, 20.047], [0.232, 5.801, 24.131], [6.156, 9.174, 13.317], [3.73, 4.542, 22.552], [0.233, 0.545, 24.121], [0.419, 7.553, 18.547], [1.253, 10.183, 18.642], [9.356, 5.543, 20.137], [0.231, 4.543, 22.551], [5.482, 4.51, 24.506], [7.233, 4.544, 22.552], [3.345, 1.038, 19.522], [0.233, 2.02, 22.742], [8.985, 9.754, 24.486], [1.981, 6.951, 24.551], [4.523, 10.061, 15.255], [3.732, 7.265, 22.736], [0.231, 7.265, 22.734], [8.983, 8.381, 23.018], [1.596, 5.569, 20.511], [8.718, 0.069, 19.464], [1.984, 3.134, 23.038], [8.983, 1.694, 24.56], [7.232, 7.265, 22.735], [7.234, 2.02, 22.743], [1.82, 8.731, 20.884], [0.987, 1.118, 14.144], [0.283, 3.803, 20.371], [5.485, 1.694, 24.56], [1.983, 9.757, 24.486], [3.61, 5.98, 18.984], [8.883, 3.231, 20.964], [3.728, 9.79, 22.533], [6.991, 8.247, 18.656], [9.173, 8.474, 20.898], [7.481, 5.504, 18.034], [3.313, 8.802, 13.536], [8.292, 0.833, 16.788], [7.334, 10.31, 11.532], [0.826, 3.602, 18.459], [4.77, 1.852, 15.77], [2.827, 5.113, 10.852], [8.925, 7.916, 13.703], [9.514, 2.546, 13.02], [5.657, 3.972, 16.664], [8.311, 3.43, 16.541], [10.452, 4.963, 16.477], [2.012, 8.31, 17.435], [0.329, 1.332, 16.75], [3.194, 5.779, 13.288]]}, "structure_after_r2SCAN": {"cell_angstrom": [10.5, 10.5, 30.0], "elements": "Si O O O O Si O Si O O O O O O O O Si O O O O Si Si O Si Si Si Si O O O O O O O O O Si O O O Si Si O O O Si O Si Si Si Si O O Si O O O O O O O Si Si O O Si Si O Si O O O O O O O Hf O O O O O O Hf Hf Hf Hf Hf Hf Hf O O Hf Hf Hf Hf Hf Hf Hf Hf Hf Hf O O O O O Hf O O O Hf O O Hf O O O O O O O O O O O O O Hf O O Hf O O O O O Hf O O O O O O O O Ba Ba Ba O Yb Ba Ba O O O Ba Yb O O", "tags": "00000110011001011111111110001000100000011011111001110100100101001111111022111212111212111222212111111221221221112122111222122212221122221112211211111111111111111", "positions_angstrom": [[9.438, 1.567, 7.576], [3.667, 6.087, 7.735], [10.252, 8.343, 5.956], [7.912, 2.169, 7.729], [0.241, 3.894, 8.857], [3.263, 1.94, 11.645], [6.822, 8.862, 15.664], [0.986, 3.529, 7.484], [6.335, 0.138, 7.49], [6.381, 4.409, 9.938], [6.269, 0.719, 14.438], [3.45, 8.221, 9.259], [4.907, 9.695, 5.599], [3.303, 3.778, 15.195], [9.073, 8.654, 8.455], [5.275, 4.135, 13.46], [3.616, 4.27, 13.7], [7.068, 2.557, 11.684], [0.528, 5.532, 11.089], [2.567, 1.12, 16.252], [3.731, 0.487, 11.982], [6.35, 5.968, 10.436], [5.995, 2.952, 10.524], [1.4, 9.264, 15.466], [10.063, 4.946, 9.993], [6.342, 1.71, 7.846], [2.511, 9.424, 8.669], [1.383, 8.343, 6.159], [9.002, 10.377, 13.557], [2.467, 2.821, 7.606], [5.47, 8.047, 7.539], [5.261, 2.635, 7.03], [4.43, 2.875, 10.859], [9.355, 0.16, 6.795], [1.267, 4.969, 6.81], [10.402, 2.577, 6.72], [9.43, 6.233, 9.196], [3.481, 10.419, 6.01], [10.253, 1.352, 8.97], [1.698, 10.194, 9.777], [4.891, 6.415, 9.887], [2.72, 5.62, 6.489], [5.813, 9.65, 14.632], [8.96, 4.001, 10.765], [6.106, 1.757, 9.434], [6.401, 6.073, 12.026], [6.951, 3.761, 17.162], [7.583, 8.795, 6.21], [6.082, 9.27, 6.675], [6.486, 5.215, 13.464], [1.27, 0.382, 15.546], [8.747, 7.621, 9.678], [2.229, 6.995, 5.725], [-0.022, 0.574, 11.5], [9.071, 9.065, 6.866], [2.196, 9.582, 5.44], [1.937, 2.104, 10.603], [1.453, 8.596, 7.765], [3.56, 4.339, 5.822], [7.182, 7.07, 9.625], [3.37, 10.364, 7.651], [8.922, 8.318, 11.075], [4.518, 7.212, 8.548], [3.714, 2.834, 6.509], [7.95, 4.491, 13.23], [2.937, 3.045, 12.798], [10.101, 0.911, 13.072], [8.438, 3.38, 12.172], [5.076, 6.405, 16.978], [0.801, 0.987, 10.195], [6.621, 6.2, 14.681], [3.457, 1.497, 5.579], [0.024, 9.436, 22.281], [3.528, 1.662, 22.489], [8.918, 6.972, 15.986], [2.254, 6.115, 16.364], [5.55, -0.004, 19.947], [7.027, 0.19, 23.87], [5.098, 2.946, 20.662], [7.023, 9.436, 22.283], [3.517, 3.142, 18.365], [6.775, 2.971, 18.647], [1.953, 2.859, 20.731], [5.275, 6.597, 24.301], [7.3, 4.31, 20.103], [3.526, 0.188, 23.868], [3.717, 4.91, 16.923], [7.113, 9.186, 20.057], [0.074, 6.646, 20.118], [1.775, 8.027, 22.765], [8.776, 2.78, 22.785], [8.774, 4.154, 24.254], [1.777, 1.34, 24.305], [7.087, 7.027, 16.557], [5.276, 8.027, 22.765], [-0.122, 9.867, 20.004], [1.526, 1.432, 18.189], [5.019, 1.701, 18.994], [5.029, 6.914, 18.964], [3.372, 4.212, 20.194], [3.539, 9.472, 20.14], [7.025, 5.446, 23.88], [3.525, 5.447, 23.879], [5.17, 8.146, 20.655], [8.775, 6.596, 24.3], [5.274, 9.401, 24.232], [5.538, 1.041, 17.248], [1.773, 4.154, 24.254], [5.276, 2.779, 22.786], [3.6, 8.356, 18.546], [5.647, 5.444, 20.161], [0.243, 1.272, 19.838], [0.025, 5.446, 23.878], [5.882, 8.838, 13.216], [3.523, 4.187, 22.3], [0.026, 0.19, 23.868], [0.262, 7.166, 18.316], [1.105, 9.839, 18.46], [9.177, 5.195, 19.909], [0.024, 4.188, 22.299], [5.275, 4.155, 24.254], [7.026, 4.189, 22.299], [3.188, 0.725, 19.288], [0.026, 1.665, 22.49], [8.778, 9.399, 24.233], [1.774, 6.596, 24.299], [4.279, 9.809, 15.119], [3.526, 6.91, 22.484], [0.024, 6.91, 22.482], [8.776, 8.026, 22.766], [1.393, 5.211, 20.274], [8.534, -0.258, 19.248], [1.777, 2.779, 22.785], [8.776, 1.339, 24.307], [7.025, 6.91, 22.482], [7.027, 1.664, 22.491], [1.607, 8.364, 20.65], [0.941, 0.921, 13.999], [0.068, 3.455, 20.154], [5.278, 1.339, 24.308], [1.776, 9.402, 24.234], [3.438, 5.669, 18.822], [8.673, 2.878, 20.722], [3.521, 9.435, 22.28], [6.791, 7.948, 18.486], [8.974, 8.132, 20.657], [7.364, 5.238, 17.778], [3.141, 8.565, 13.341], [8.133, 0.591, 16.581], [7.02, 10.332, 11.71], [0.627, 3.257, 18.262], [4.594, 1.633, 15.56], [2.756, 5.009, 10.689], [8.769, 7.8, 13.656], [9.486, 2.434, 12.919], [5.488, 3.719, 16.456], [8.141, 3.154, 16.307], [10.218, 4.874, 16.49], [1.856, 8.041, 17.262], [0.181, 0.98, 16.594], [3.178, 5.685, 13.104]]}, "run_times": ["melt and quench of 2 cells with the learned potential PET-MAD, 64 runs (161 atoms): 2,278 to 5,481 s each on 4 vCPUs (AMD EPYC, Intel Xeon).", "r²SCAN relaxation in VASP, 127 runs (161 atoms): 1,347 to 9,140 s each on 16 vCPUs (AMD EPYC, Intel Xeon).", "HSE06 single point in VASP, 4 runs (161 atoms): 1,898 to 2,344 s each on 16 vCPUs (AMD EPYC)."]}